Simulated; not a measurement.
{"formula": "Pd14InSb", "space_group": "P4/mmm", "property": "band gap", "method": {"name": "HSE06, without phonons or spin–orbit coupling", "program": "dft", "known_error": "In our tests HSE06 closed several narrow gaps, of up to 0.3 eV, and an optical one of 0.75 eV. A zero can also be false where the real crystal has a lower symmetry."}, "values": {"band_gap_eV": 0.0, "band_gap_with_spin_orbit_eV": null}, "structure": {"cell": {"a": 5.687, "c": 7.65}, "sites": [["Pd", "1a", 0, 0, 0], ["Pd", "1c", 0.5, 0.5, 0], ["Pd", "2e", 0, 0.5, 0.5], ["Pd", "2f", 0, 0.5, 0], ["Pd", "8r", 0.2511, 0.2511, 0.2493], ["In", "1b", 0, 0, 0.5], ["Sb", "1d", 0.5, 0.5, 0.5]], "relaxed_in": "r²SCAN", "starting_structure": "a calculated one from the Alexandria database"}, "ground_state": {"method": "r²SCAN", "program": "dft", "energy_above_hull_meV_per_atom": 13, "band_gap_eV": 0.0, "band_gap_with_spin_orbit_eV": 0.0, "magnetic_order": "none"}, "notes_on_the_results": {"notes": ["HSE06 with spin–orbit coupling wasn't run, since so plain a metal would have no gap with it either."]}, "run_times": {"this_property": ["HSE06 single point with band energies (16 atoms, 64 k-points, bands at 7 k-points): 43 s on 16 vCPUs (AMD EPYC)."]}}